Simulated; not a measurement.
{"formula": "FeTi4S8", "space_group": "C2/m", "property": "core-level shift in X-ray photoemission", "of": {"line": "Ti 2p", "reference": "titanium, in space group 194"}, "method": {"name": "r²SCAN without spin–orbit coupling, with a core electron lifted to the Fermi level on one atom in a supercell of 52 atoms, and the valence electrons relaxed (ΔSCF), with collinear spins in the supercells of both the crystal and the reference. Our own script subtracts the reference crystal's result", "program": "VASP 6.6.1", "known_error": "Our only tests on magnets were ten lines of Fe, Co, Ni, NiO, Co₃Sn₂S₂, CuBi₂O₄ and VN (to which r²SCAN gives moments), of which divalent Cu's lay 1.5 eV below the measured one, and the others from 0.7 below to 0.4 above, while in ionic oxides without moments most lines were about 1 eV too high. Those tests allowed no spin in the references, or in crystals without moments."}, "notes": ["The sites of Ti are numbered as the structure lists them, and a value without a site is the mean over its atoms.", "A positive shift is a higher binding energy than the reference's. The initial-state part is from the level's depth in the ground state, and the screening part is positive where the hole is screened less well than in the reference. Satellites, vibrations and surfaces are left out.", "The reference was calculated at its measured structure.", "The remaining notes are on the crystal's structure and ground state.", "Without a U, r²SCAN can turn an insulating sulfide or selenide with moments into a metal, as r²SCAN did GaV₄S₈ in our tests, though most such metals had no gap in HSE06 either.", "r²SCAN can give a metal moments that are too large, or that the real one lacks, and can choose the wrong order."], "values": {"binding_energy_from_the_fermi_level_eV": 454.34, "binding_energy_shift_eV": 0.54, "initial_state_part_eV": 1.3, "screening_part_eV": -0.77, "binding_energy_from_the_fermi_level_by_site_eV": {"Ti1": 454.35, "Ti2": 454.32}, "binding_energy_shift_by_site_eV": {"Ti1": 0.55, "Ti2": 0.52}, "initial_state_part_by_site_eV": {"Ti1": 1.32, "Ti2": 1.28}, "screening_part_by_site_eV": {"Ti1": -0.78, "Ti2": -0.75}, "counted_from": "the Fermi level", "reference_counted_from": "the Fermi level"}, "structure": {"cell": {"a": 11.51, "b": 6.867, "c": 8.221, "beta": 133.82}, "sites": [["Fe", "2a", 0, 0, 0], ["Ti", "4h", 0, 0.2598, 0.5], ["Ti", "4i", 0.2551, 0, 0.0065], ["S", "4i", 0.0356, 0, 0.331], ["S", "4i", 0.459, 0, 0.6675], ["S", "8j", 0.2091, 0.2481, 0.1684]], "relaxed_in": "r²SCAN", "starting_structure": "a calculated one from the Materials Project"}, "ground_state": {"method": "r²SCAN", "program": "our DFT code", "energy_above_hull_meV_per_atom": 0, "magnetic_order": "ferromagnetic"}, "notes_on_the_results": {"notes": ["The spins were started in the crystal's ferromagnetic order. The hole changes its atom's valence moment from 0.2 to 1.9 μB at Ti1 and from 0.2 to 1.9 μB at Ti2. A real line then has satellites, and this is the energy of its best screened part.", "In the reference, the hole changes its atom's moment from 0.0 to 2.2 μB, which is part of the screening there.", "The level's depth is from the crystal's own cell, and the screening part from two runs of the supercell with the same settings, with the hole and without. There the hole's atom is a species of its own, and the others may have softer PAW files. In the reference, the hole's atom was started with 2 μB, which lasts only with the hole, and the energy with the hole was minimised directly, since mixing can lose that moment. A first run of the crystal's hole at Ti1, continued from the ground state, left its atom with under 1 μB, so a second was made in the same way as the reference's. That one is 0.65 eV lower, and is the one taken. The times include both. A moment can lower a hole's energy by tenths of an eV, so this shift shouldn't be set beside one that was calculated without spin. No other start or filling of the orbitals was tried. With the hole, the reference's other atoms take moments of up to 0.4 μB, so its energy may depend somewhat on the supercell's size."]}, "run_times": {"this_property": ["VASP, r²SCAN ground state with its core levels, 2 runs: 37 s (2 atoms, 6,776 k-points) and 24 min (13 atoms, 360 k-points, spin-polarised) on 16 vCPUs (AMD EPYC).", "VASP, r²SCAN ΔSCF core-level binding energy from a ground state and a core-hole run, 4 runs (spin-polarised): from 36 min to 2.1 h (both of those: 52 atoms, 3×3×3 k-mesh) on 16 vCPUs, summing to 4.5 h.", "Together these used 79 vCPU-hours.", "Its runs, timed or not, include those on its reference."]}}